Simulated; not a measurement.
{"formula": "HfRuIrZn", "space_group": "F-43m", "property": "optical response and colour of a metal", "method": {"name": "r²SCAN", "program": "dft", "known_error": "In our tests on 21 metals, its reflectance near 633 nm missed the measured one by 4 percentage points in the median, but by 19 to 28 in copper, TiN and AuAl₂, and in an earlier test by 38 in VN."}, "notes": ["The spectrum is that of independent particles, without local fields or spin–orbit coupling. The free electrons' damping isn't calculated, but taken as 0.1 eV. The transitions between bands are smeared by 0.1 eV, and their lifetimes, which would smooth peaks and dips, are left out.", "A reflectance is a flat surface's at normal incidence, and the colour is that of its mirror reflection in daylight. They and ε are means over polarisations. The film is free-standing and has that mean ε, and the sunlight is AM1.5G. The sphere is far smaller than the wavelength, and a value for a range is a mean over photon energy. The dip is the lowest clear local minimum from 390 to 750 nm, and its place is only rough.", "The lowest plasmon is taken as the first energy at which ε₁ rises through zero with an ε₂ under 2, or under 5 if that zero is sharp. The strongest peak of energy loss can lie far higher. Over 8 eV ε₁ often grazes zero, so the plasmon can be many eV wide, and another zero could have counted. Its energy hasn't been tested against measurement."], "values": {"unscreened_plasma_energy_of_free_electrons_eV": 4.98, "lowest_plasmon_eV": 15.23, "interband_onset_eV": null, "reflectance_percent": {"450 nm": 37, "550 nm": 52, "633 nm": 56, "650 nm": 56}, "permittivity_at_633_nm": {"ε1": -0.27, "ε2": 23}, "dip_in_reflectance": {"wavelength_nm": 470, "reflectance_percent": 35}, "interband_ε2": {"0.5 eV": 81, "0.75 eV": 43, "1 eV": 11, "1.25 eV": 19, "1.5 eV": 14, "2 eV": 22, "3 eV": 12, "5 eV": 15}, "plasmonic_quality_−ε1/ε2_at_633_nm": 0.01, "colour_CIELAB": {"L*": 76, "a*": 2, "b*": 16, "C*": 16}, "sunlight_absorbed_by_an_opaque_piece_percent": 45, "daylight_through_a_10_nm_film_percent": 29, "absorption_of_a_small_sphere_in_water_um2_per_um3": {"400 to 700 nm": 14, "700 to 1350 nm": 6.6}, "mean_interband_ε2_from_800_to_2500_nm": 28}, "structure": {"cell": {"a": 6.251}, "sites": [["Hf", "4a", 0, 0, 0], ["Ru", "4c", 0.25, 0.25, 0.25], ["Ir", "4d", 0.75, 0.75, 0.75], ["Zn", "4b", 0.5, 0.5, 0.5]], "relaxed_in": "r²SCAN", "starting_structure": "a calculated one from the Alexandria database"}, "ground_state": {"method": "r²SCAN", "program": "dft", "energy_above_hull_meV_per_atom": 32, "magnetic_order": "none"}, "notes_on_the_results": {"notes": ["The mean ε₁ first rises through zero at 1.41 eV, but with an ε₂ of 15 that is too damped to count as a plasmon. The lowest zero that is sharp, or has little loss, is the plasmon at 15.23 eV.", "Up to 8 eV, the mean ε₂ of the transitions between bands has local peaks of 25 at 1.8 eV, 20 at 3.4 eV and 17 at 5.2 eV. It is already over 1 at 0.3 eV, the lowest energy that is looked at, so no onset is given. A clear window, in which it stays under 1 just above the plasmon, is looked for only where the plasmon lies under 5 eV.", "Between 0.5 and 5 eV, a small sphere of it in water absorbs with its most prominent peak at 2.42 eV, where its cross-section for each volume is 21 μm² per μm³ and ε is 0.57 + 11i. By 5 eV that cross-section has risen further, to 32. The sphere's plasmon needs ε₁ near −3.5 and a small ε₂."]}, "run_times": {"this_property": ["r²SCAN single point with independent-particle optics (4 atoms, 1,024 k-points, 71 bands, k·p interpolation between the k-points): 26 s on 4 vCPUs (AMD EPYC)."]}}